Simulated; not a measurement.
{"material": "amorphous SiO₂/largely crystalline HfO₂ with an oxide layer of 75% Pb and 25% Ta", "family": "dipole layers between amorphous silica and largely crystalline hafnia", "design": {"dopant": "Pb", "codopant": "Ta", "share": 25}, "added_cations_1e14_per_cm2": {"Pb": 5.44, "Ta": 1.81}, "method": "Learned potentials made this structure. NEP89 quenched the two films, and PET-MAD relaxed them, and then, with every mass set to 25 u, melted the middle of the stack at 5000 K, held it at 3200 K for 4.5 ps, cooled it to 1400 K in 9 ps and then to 100 K, and relaxed it. r²SCAN at 500 eV (PAW, Γ point, dipole correction) then relaxed it for up to 12 steps, towards 0.12 eV/Å. Atoms tagged 0 stayed where the potentials put them, and those tagged 2 moved as one body. The undoped stacks' and crystalline oxides' values were calculated beforehand in the DFT code, with the same PAW files. A threshold shift is the vacuum step of a blank, which is the same stack with a layer of HfO₂, less this stack's.", "check_against_measurements": "This method missed its check: for six elements, differences between mean shifts were 0.32 V off, where 0.25 was allowed and predicting no change gives 0.44. That supports a large change's direction, and not its size. The other quantities are unchecked. No measured shift was compared for Pb.", "limits": "There is no silicon channel, gate metal or fixed charge, and the layer was put at the interface by hand. The potentials have no explicit long-range electrostatics. PET-MAD's energies favour large dipoles more than r²SCAN's do, so it probably exaggerates differences between layers. The slab's free faces can set its gap. The melt's height is fixed by an assumed volume for each oxide, which the added thickness mostly repeats.", "note": "This is one small glass. Its step scatters from glass to glass by 0.6 to 1.2 V, depending on the layer, so only the mean of many is a prediction. A state's shares are as the DFT code divides it among the atoms, and another division would give other shares.", "zero_of_the_shifts": "The blank only adds HfO₂ to HfO₂, which should shift nothing, yet its vacuum step lies 0.26 ± 0.05 V from that of the stack with no layer, for an unknown cause. So the zero of these shifts is unsure by about that much, and those from the blank were mostly more negative than the measured ones.", "threshold_shift_of_all_cells_V": {"mean": -0.718, "standard_error": 0.073, "cells": 128, "mean_from_the_stack_with_no_layer": -0.453}, "r2SCAN": {"vacuum_step_hafnia_less_silica_eV": -0.741, "slab_gap_eV": 3.694, "highest_filled_state_shares": {"Si": 0.01, "O": 0.77, "Hf": 0.02, "Ta": 0.01, "Pb": 0.19}, "lowest_empty_state_shares": {"Si": 0.01, "O": 0.37, "Hf": 0.02, "Ta": 0.05, "Pb": 0.55}, "threshold_shift_V": -0.677, "largest_force_left_eV_per_angstrom": 0.405, "dopants": {"Pb": {"effective_coordination_number": 3.62, "oxygen_bond_angstrom": 2.378, "share_of_its_oxygens_on_Si": 0.6, "share_of_its_oxygens_on_Hf": 0.35}, "Ta": {"effective_coordination_number": 4.86, "oxygen_bond_angstrom": 1.918, "share_of_its_oxygens_on_Si": 0.2, "share_of_its_oxygens_on_Hf": 0.7}}, "Si_O_Si_bridges": 43, "oxygens_on_one_Si": 10, "O_O_bonds": 0}, "structure_from_the_learned_potentials": {"cell_angstrom": [10.5, 10.5, 30.0], "elements": "Si O O Si Si Si Si O O Si Si O Si O O O O O O Si O O Si O O O O Si O Si O Si O O O O O O Si O O O Si O Si O Si Si O Si O Si Si O O Si O O O O O O O Si O Si O O O O O O O O O Hf Hf Hf O O O Hf O Hf O Hf O Hf Hf Hf O O O Hf O O Hf Hf O O Hf Hf O O O Hf O O Hf O O Hf O O O O O Hf Hf O O Hf O O Hf O O Hf Hf O O O O O O O O O O O Hf O O O Ta O Pb Pb O O Pb Ta Pb Pb O O O O O Pb O O O", "tags": "0001100000110101011101100110010111110111010011111000110111100100101010101212122222122221221121121121212111221112112121221122122221112112112111221111111111111111111", "positions_angstrom": [[0.76, 0.581, 6.104], [4.452, 4.374, 8.27], [8.65, 3.185, 6.993], [3.582, 3.402, 12.308], [9.875, 4.939, 10.66], [4.683, 7.5, 6.803], [5.706, 1.906, 6.196], [0.191, 9.733, 6.81], [2.17, 0.05, 5.451], [8.631, 1.666, 6.404], [6.107, 7.076, 10.814], [4.529, 6.93, 10.48], [9.533, 9.768, 7.953], [0.8, 4.706, 16.868], [4.379, 6.017, 6.19], [0.6, 4.333, 11.593], [1.183, 1.844, 7.029], [1.384, 0.267, 11.37], [8.68, 6.817, 12.944], [7.887, 0.528, 12.84], [5.341, 3.475, 5.931], [5.513, 9.974, 9.554], [7.795, 5.525, 12.713], [3.704, 10.429, 7.706], [3.813, 7.754, 8.159], [4.025, 10.12, 11.87], [10.298, 6.488, 10.36], [9.352, 4.511, 7.596], [2.787, 3.875, 6.293], [1.267, 5.094, 12.888], [4.206, 8.718, 5.813], [0.518, 5.734, 15.694], [10.15, 10.025, 9.451], [8.559, 4.632, 11.539], [7.843, 9.758, 13.794], [6.548, 0.59, 11.789], [7.197, 1.58, 5.653], [6.228, 8.532, 11.52], [3.202, 4.34, 9.332], [6.408, 5.925, 11.906], [8.646, 0.603, 7.646], [3.73, 4.033, 10.808], [1.56, 3.396, 7.24], [2.054, 3.38, 8.786], [3.25, 7.198, 9.55], [5.124, 3.193, 12.707], [0.819, 7.448, 11.159], [2.672, 0.407, 12.362], [2.065, 8.046, 10.284], [7.62, 7.162, 7.952], [9.89, 1.242, 5.41], [4.726, 0.668, 8.736], [5.51, 9.945, 11.196], [2.333, 10.392, 13.891], [8.622, 8.436, 7.949], [10.396, 10.219, 11.041], [7.061, 6.892, 9.483], [4.31, 1.643, 9.941], [2.821, 2.007, 12.483], [9.582, 4.357, 9.193], [0.354, 4.46, 6.961], [10.442, 8.711, 11.697], [4.675, 0.869, 5.476], [4.265, 4.461, 6.645], [9.2, 0.512, 11.802], [3.661, 10.243, 6.081], [2.502, 5.789, 9.311], [8.454, 5.859, 7.368], [1.37, 6.663, 12.468], [5.608, 1.663, 7.813], [7.777, 1.938, 13.649], [6.298, 7.531, 7.065], [2.429, 5.086, 20.43], [6.61, 1.54, 24.587], [6.514, 1.403, 16.896], [5.172, 1.538, 23.062], [6.002, 1.488, 18.805], [10.428, 5.034, 23.057], [6.285, 10.287, 22.775], [9.055, 5.032, 24.526], [3.759, 6.794, 22.582], [10.422, 1.538, 23.059], [2.375, 1.546, 20.525], [5.17, 8.54, 23.067], [3.757, 10.292, 22.579], [7.758, 10.287, 24.159], [9.017, 3.278, 22.574], [3.466, 6.831, 20.411], [7.76, 6.786, 24.16], [7.761, 3.283, 24.157], [1.689, 6.748, 15.369], [4.631, 7.128, 18.836], [3.799, 8.544, 24.539], [0.942, 4.844, 18.908], [7.728, 4.973, 20.861], [9.01, 6.788, 22.575], [3.555, 10.278, 20.422], [8.957, 10.168, 20.458], [1.358, 8.539, 24.587], [10.323, 5.084, 20.9], [2.508, 6.788, 24.164], [9.059, 3.41, 20.472], [6.294, 3.286, 22.766], [9.716, 1.517, 21.01], [10.263, 0.007, 18.918], [3.571, 3.314, 20.369], [1.044, 3.286, 22.766], [6.616, 5.034, 24.587], [1.277, 1.542, 18.782], [7.407, 2.894, 19.426], [7.135, 6.695, 19.258], [2.51, 3.286, 24.161], [4.947, 3.292, 18.831], [2.357, 8.513, 20.587], [1.037, 6.788, 22.773], [4.918, 8.578, 20.954], [1.035, 10.289, 22.773], [8.831, 6.752, 20.452], [2.506, 10.289, 24.163], [9.051, 8.538, 24.53], [9.319, 5.445, 18.702], [6.188, 8.56, 19.31], [3.801, 1.539, 24.536], [3.766, 3.285, 22.578], [6.384, 4.736, 19.338], [6.286, 6.789, 22.776], [1.364, 5.036, 24.587], [10.422, 8.539, 23.059], [5.177, 5.036, 23.063], [10.259, 8.541, 20.884], [2.322, 3.318, 18.719], [7.675, 8.532, 20.752], [9.007, 10.289, 22.573], [4.95, 5.033, 20.836], [4.936, 1.517, 20.832], [6.611, 8.537, 24.59], [4.908, 10.201, 18.871], [10.198, 0.81, 14.93], [1.358, 1.542, 24.588], [9.462, 7.857, 18.607], [0.874, 8.704, 19.066], [1.778, 6.874, 18.573], [3.804, 5.037, 24.532], [9.051, 1.533, 24.532], [8.25, 6.584, 17.457], [1.125, 9.19, 16.612], [8.073, 10.292, 16.74], [9.271, 3.014, 15.044], [7.126, 8.194, 17.244], [7.01, 5.164, 17.308], [6.133, 2.829, 10.631], [1.302, 0.18, 15.524], [5.991, 3.185, 14.82], [9.581, 8.35, 14.077], [7.431, 10.488, 19.153], [1.737, 1.48, 16.738], [7.539, 4.627, 14.027], [2.274, 10.194, 18.79], [2.738, 4.483, 13.174], [3.12, 7.67, 16.774], [0.333, 4.869, 14.222], [10.355, 3.028, 18.972], [9.507, 6.412, 15.963]]}, "structure_after_r2SCAN": {"cell_angstrom": [10.5, 10.5, 30.0], "elements": "Si O O Si Si Si Si O O Si Si O Si O O O O O O Si O O Si O O O O Si O Si O Si O O O O O O Si O O O Si O Si O Si Si O Si O Si Si O O Si O O O O O O O Si O Si O O O O O O O O O Hf Hf Hf O O O Hf O Hf O Hf O Hf Hf Hf O O O Hf O O Hf Hf O O Hf Hf O O O Hf O O Hf O O Hf O O O O O Hf Hf O O Hf O O Hf O O Hf Hf O O O O O O O O O O O Hf O O O Ta O Pb Pb O O Pb Ta Pb Pb O O O O O Pb O O O", "tags": "0001100000110101011101100110010111110111010011111000110111100100101010101212122222122221221121121121212111221112112121221122122221112112112111221111111111111111111", "positions_angstrom": [[0.76, 0.581, 6.104], [4.452, 4.374, 8.27], [8.65, 3.185, 6.993], [3.714, 3.456, 12.346], [9.923, 4.977, 10.624], [4.683, 7.5, 6.803], [5.706, 1.906, 6.196], [0.191, 9.733, 6.81], [2.17, 0.05, 5.451], [8.631, 1.666, 6.404], [6.12, 7.118, 10.798], [4.535, 6.997, 10.501], [9.533, 9.768, 7.953], [1.152, 5.119, 16.554], [4.379, 6.017, 6.19], [0.698, 4.336, 11.441], [1.183, 1.844, 7.029], [1.544, 0.285, 11.251], [8.587, 7.032, 12.832], [8.03, 0.694, 12.6], [5.341, 3.475, 5.931], [5.523, 9.938, 9.492], [7.81, 5.667, 12.678], [3.704, 10.429, 7.706], [3.813, 7.754, 8.159], [4.147, 10.16, 11.894], [10.303, 6.528, 10.28], [9.352, 4.511, 7.596], [2.787, 3.875, 6.293], [1.376, 5.117, 12.709], [4.206, 8.718, 5.813], [0.64, 5.966, 15.328], [10.273, 10.01, 9.371], [8.658, 4.745, 11.594], [7.891, 10.011, 13.672], [6.673, 0.634, 11.602], [7.197, 1.58, 5.653], [6.294, 8.571, 11.491], [3.228, 4.309, 9.353], [6.408, 5.941, 11.864], [8.646, 0.603, 7.646], [3.817, 4.041, 10.814], [1.56, 3.396, 7.24], [2.054, 3.38, 8.786], [3.275, 7.194, 9.539], [5.211, 3.276, 12.845], [0.882, 7.469, 11.016], [2.792, 0.494, 12.284], [2.074, 8.109, 10.122], [7.62, 7.162, 7.952], [9.89, 1.242, 5.41], [4.726, 0.668, 8.736], [5.585, 9.983, 11.126], [2.386, 10.536, 13.813], [8.622, 8.436, 7.949], [10.568, 10.231, 10.933], [7.062, 6.891, 9.472], [4.354, 1.616, 9.969], [2.891, 2.088, 12.405], [9.582, 4.357, 9.193], [0.354, 4.46, 6.961], [10.563, 8.736, 11.614], [4.675, 0.869, 5.476], [4.265, 4.461, 6.645], [9.35, 0.5, 11.632], [3.661, 10.243, 6.081], [2.54, 5.773, 9.356], [8.454, 5.859, 7.368], [1.533, 6.657, 12.238], [5.608, 1.663, 7.813], [8.057, 2.171, 13.172], [6.298, 7.531, 7.065], [2.752, 5.471, 20.038], [6.969, 1.972, 24.124], [6.634, 2.309, 16.418], [5.531, 1.97, 22.598], [6.242, 1.933, 18.429], [10.786, 5.466, 22.594], [6.643, 10.719, 22.311], [9.414, 5.465, 24.062], [4.117, 7.226, 22.118], [10.781, 1.97, 22.595], [2.688, 1.953, 20.242], [5.528, 8.972, 22.603], [4.115, 10.724, 22.115], [8.116, 10.719, 23.696], [9.375, 3.71, 22.11], [3.786, 7.232, 19.948], [8.119, 7.218, 23.696], [8.12, 3.715, 23.694], [1.642, 7.106, 14.874], [4.898, 7.625, 18.356], [4.158, 8.976, 24.076], [1.261, 5.211, 18.544], [7.999, 5.407, 20.559], [9.369, 7.22, 22.111], [3.845, 10.677, 19.995], [9.23, 10.592, 19.988], [1.717, 8.971, 24.123], [10.636, 5.541, 20.414], [2.866, 7.22, 23.7], [9.33, 3.877, 20.014], [6.652, 3.719, 22.302], [10.265, 1.932, 20.439], [10.45, 0.25, 18.401], [3.844, 3.707, 19.965], [1.403, 3.718, 22.303], [6.975, 5.466, 24.123], [1.362, 1.904, 18.652], [7.641, 3.272, 19.129], [7.339, 7.099, 18.87], [2.868, 3.718, 23.697], [5.195, 3.765, 18.394], [2.675, 8.887, 20.193], [1.395, 7.22, 22.31], [5.252, 9.023, 20.486], [1.393, 10.721, 22.309], [9.079, 7.15, 20.038], [2.864, 10.721, 23.7], [9.41, 8.97, 24.066], [9.252, 5.568, 18.354], [6.456, 9.005, 18.825], [4.159, 1.971, 24.072], [4.124, 3.717, 22.114], [6.682, 5.134, 19.001], [6.644, 7.221, 22.312], [1.722, 5.468, 24.123], [10.78, 8.971, 22.596], [5.535, 5.468, 22.599], [10.531, 8.964, 20.428], [2.534, 3.634, 18.397], [7.99, 8.962, 20.226], [9.366, 10.721, 22.109], [5.251, 5.479, 20.406], [5.262, 1.948, 20.351], [6.97, 8.969, 24.126], [5.154, 10.649, 18.363], [10.161, 0.702, 14.955], [1.717, 1.974, 24.124], [9.849, 7.931, 18.18], [1.194, 9.024, 18.673], [2.156, 7.202, 18.216], [4.163, 5.469, 24.068], [9.409, 1.965, 24.068], [8.434, 6.863, 17.105], [1.498, 9.326, 16.474], [7.997, 10.764, 16.001], [9.051, 3.266, 14.785], [7.482, 8.537, 16.822], [7.026, 5.516, 16.887], [6.221, 2.919, 10.816], [1.385, 0.38, 15.436], [5.704, 4.177, 15.453], [9.686, 8.502, 13.893], [7.656, 10.979, 18.743], [1.763, 1.777, 16.527], [7.546, 4.825, 14.032], [2.468, 10.637, 18.52], [2.809, 4.541, 13.149], [3.295, 7.78, 16.229], [0.374, 4.983, 13.987], [10.572, 3.486, 18.494], [9.606, 6.548, 15.603]]}, "run_times": ["melt and quench of 2 cells with the learned potential PET-MAD, 64 runs (163 atoms): 2,686 to 6,185 s each on 4 vCPUs (AMD EPYC).", "r²SCAN relaxation, 128 runs (163 atoms): 104 to 767 s each on 16 vCPUs (AMD EPYC, Intel Xeon).", "HSE06 single point, 4 runs (163 atoms): 394 to 766 s each on 16 vCPUs (AMD EPYC, Intel Xeon)."]}